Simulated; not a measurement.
{"formula": "Ca2LaSbO6", "space_group": "R-3", "property": "elastic stiffness", "method": {"name": "r²SCAN, from the stresses under strains of about 1% with the atoms relaxed, at 0 K", "program": "dft", "known_error": "In our tests of r²SCAN on semiconductors and insulators without moments, the bulk modulus was typically 6% from the measured one (167 crystals), and the shear modulus 4%, mostly too high (57)."}, "notes": ["The constants are the independent ones, in Voigt's notation, with x along a and y in the plane of a and b.", "The first three moduli are a polycrystal's, as Hill's means of Reuss's and Voigt's bounds, and they give the sound speeds and the Debye temperature. The hydrostatic bulk modulus is a single crystal's, in the limit of zero pressure. The minimum conductivity is Cahill's estimate of what vibrations alone would carry in the same solid fully disordered, at high temperature, and isn't the crystal's.", "An elastically stable crystal can still have unstable vibrations.", "The values leave out spin–orbit coupling.", "The remaining notes are on the crystal's structure and ground state.", "The gap in r²SCAN is typically 20 to 30% too narrow, by our tests."], "structure": {"cell": {"a": 5.932, "c": 14.24}, "sites": [["Ca", "6c", 0, 0, 0.2784], ["La", "3a", 0, 0, 0], ["Sb", "3b", 0, 0, 0.5], ["O", "18f", 0.0506, 0.4099, 0.2504]], "relaxed_in": "r²SCAN", "starting_structure": "a guess, made by putting other elements into a structure that a learned potential had relaxed, and scaling its cell"}, "values": {"bulk_modulus_GPa": 128, "shear_modulus_GPa": 62.7, "young_modulus_GPa": 162, "poisson_ratio": 0.29, "elastically_stable": true, "elastic_constants_GPa": {"C11": 239, "C12": 106, "C13": 72.0, "C33": 190, "C44": 59.9, "C14": -9.6, "C15": -13.9}, "density_g_per_cm3": 5.01, "hydrostatic_bulk_modulus_GPa": 126, "bulk_modulus_bounds_GPa": [126, 130], "shear_modulus_bounds_GPa": [60.4, 65.0], "universal_anisotropy_index": 0.41, "bulk_over_shear_modulus": 2.04, "young_moduli_along_x_y_z_GPa": [173, 173, 160], "linear_compressibilities_along_x_y_z_per_TPa": [2.14, 2.14, 3.64], "longitudinal_sound_speed_km_per_s": 6.5, "transverse_sound_speed_km_per_s": 3.54, "mean_sound_speed_km_per_s": 3.95, "debye_temperature_K": 482, "minimum_lattice_thermal_conductivity_W_per_m_K": 1.3}, "ground_state": {"method": "r²SCAN", "program": "dft", "energy_above_hull_meV_per_atom": 83, "magnetic_order": "none"}, "notes_on_the_results": {"notes": ["The remaining notes are on the crystal's structure and ground state.", "The crystal lies 83 meV per atom above another structure of this formula, one from the Materials Project in space group Pc."]}, "run_times": {"this_property": ["r²SCAN relaxation in a fixed cell for the elastic constants, 4 runs (10 atoms, 5×5×5 k-mesh, 4 steps): 11 to 20 s each on 16 vCPUs (Intel Xeon), summing to 67 s.", "r²SCAN relaxation in a fixed cell for the elastic constants (10 atoms, 5×5×5 k-mesh, 1 step): 15 s on 4 vCPUs (Intel Xeon).", "Together these used 19 vCPU-minutes."]}}